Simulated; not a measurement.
{"formula": "CaLaMg4Pt2", "space_group": "Amm2", "property": "relaxed structure and formation energy", "method": {"name": "r²SCAN", "program": "our DFT code", "known_error": "On alloys and other crystals with few anions or none in our tests, it missed measured formation enthalpies by 0.05 eV per atom and volumes by 1.5% on average. Its competing phases and elements may have used one too. Put on one zero, their energies agreed within 0.13 meV per atom in nine of ten, but about one magnetic run in fifty ended in another state."}, "notes": ["A learned potential took the relaxation's first steps, and DFT finished it. No distortion of lower symmetry was looked for, except any that an order of spins or orbitals brings, so the crystal may be unstable against one.", "The values with spin–orbit coupling rest on a further run, with no atom moved. All the others leave it out. In our tests on six compounds, our DFT code and VASP differed by 0.01 eV per atom on average in the coupling's effect on the formation energy.", "The hull is built from a list of measured and predicted phases of these elements, in the same method. Most of those were relaxed by a learned potential and then loosely by DFT, which in a few left the potential's cell as it was.", "In our tests the cohesive energies of 22 transition metals missed by 0.4 eV per atom on average, and a compound carries its elements' errors in proportion.", "The states at the Fermi level are averaged over about 0.1 eV.", "A label such as Mg1 counts that element's sites, in the structure's order.", "Our list of phases has no other structure of this formula, so none was compared."], "values": {"formation_energy_eV_per_atom": -0.711, "energy_above_hull_meV_per_atom": 7, "cohesive_energy_eV_per_atom": 3.74, "band_gap_eV": 0.0, "states_at_fermi_level_per_eV_per_atom": 0.59, "unenhanced_sommerfeld_coefficient_mJ_per_K2_per_mol_of_atoms": 1.38, "density_g_per_cm3": 5.99, "volume_Å3_per_atom": 23.08, "magnetic_order": "none", "formation_energy_with_spin_orbit_eV_per_atom": -0.694, "band_gap_with_spin_orbit_eV": 0.0, "states_at_fermi_level_with_spin_orbit_per_eV_per_atom": 0.58, "dimensions_of_bonding": 3, "is_polar": true, "nearest_neighbours_Å": {"Mg–Pt": 2.73, "Ca–Pt": 3.0, "La–Pt": 3.02}, "neighbours": {"Ca": "3 Pt (1 at 3.00 and 2 at 3.09 Å) and 10 Mg (2 at 3.36, 4 at 3.44 and 4 at 3.47 Å)", "La": "3 Pt (1 at 3.02 and 2 at 3.08 Å) and 10 Mg (2 at 3.40, 4 at 3.51 and 4 at 3.52 Å)", "Mg1": "3 Pt (2 at 2.73 and 1 at 2.85 Å), 4 Mg (2 at 3.02, 1 at 3.10 and 1 at 3.44 Å), 3 Ca (1 at 3.36 and 2 at 3.47 Å) and 2 La at 3.51 Å", "Mg2": "3 Pt (1 at 2.76 and 2 at 2.79 Å), 4 Mg (2 at 3.02, 1 at 3.30 and 1 at 3.44 Å), 3 La (1 at 3.40 and 2 at 3.52 Å) and 2 Ca at 3.44 Å", "Pt1": "6 Mg (4 at 2.73 and 2 at 2.76 Å) and 3 Ca (1 at 3.00 and 2 at 3.09 Å)", "Pt2": "6 Mg (4 at 2.79 and 2 at 2.85 Å) and 3 La (1 at 3.02 and 2 at 3.08 Å)"}, "lowest_mixture_of_other_formulas": [{"formula": "CaMg2Pt", "space_group": "Pnma", "share_of_atoms": 0.5, "formation_energy_eV_per_atom": -0.683, "structure_is_by_analogy": true}, {"formula": "LaMg2Pt", "space_group": "Cmcm", "share_of_atoms": 0.5, "formation_energy_eV_per_atom": -0.753, "structure_is_by_analogy": true}], "energy_above_that_mixture_meV_per_atom": 7}, "structure": {"cell": {"a": 8.276, "b": 4.255, "c": 10.486}, "sites": [["Ca", "2a", 0, 0, 0], ["La", "2b", 0.5, 0, 0.1166], ["Mg", "4c", 0.1871, 0, 0.716], ["Mg", "4c", 0.3007, 0, 0.4003], ["Pt", "2a", 0, 0, 0.2857], ["Pt", "2b", 0.5, 0, 0.8287]], "relaxed_in": "r²SCAN", "before_relaxation": {"source": "a calculated one from the Open Quantum Materials Database", "space_group": "Amm2", "cell": {"a": 8.298, "b": 4.261, "c": 10.456}, "sites": [["Ca", "2a", 0, 0, 0], ["La", "2b", 0.5, 0, 0.1208], ["Mg", "4c", 0.1887, 0, 0.7154], ["Mg", "4c", 0.2999, 0, 0.4053], ["Pt", "2a", 0, 0, 0.2867], ["Pt", "2b", 0.5, 0, 0.8317]]}}, "notes_on_the_results": {"notes": ["The formation energy is relative to fcc Ca, double hcp La, hcp Mg and fcc Pt.", "No lower state came from starting with parallel spins."]}, "run_times": {"relaxation_and_ground_state": ["The learned potential PET-MAD, first guess at the structure, which DFT may not use (8 atoms): 10 s on 4 vCPUs (Intel Xeon).", "Our DFT code, r²SCAN single point, 5 runs (8 atoms): from 18 s (240 k-points, light settings) to 37 s (240 k-points, spin-polarised, light settings) on 4 vCPUs (AMD EPYC), summing to 2.5 min.", "Our DFT code, r²SCAN relaxation, 2 runs (8 atoms): 12 s (240 k-points, 5 steps) and 15 s (480 k-points, 3 steps) on 16 vCPUs (AMD EPYC).", "Our DFT code, r²SCAN single point with band energies (8 atoms, 240 k-points, bands at 204 k-points): 16 s on 16 vCPUs (AMD EPYC).", "Our DFT code, r²SCAN single point with density of states (8 atoms, 108 k-points, 864-point k-mesh for the density of states): 34 s on 4 vCPUs (AMD EPYC).", "Our DFT code, r²SCAN+SOC single point with density of states (8 atoms, 108 k-points, 864-point k-mesh for the density of states): 45 s on 16 vCPUs (AMD EPYC).", "Together these used 36 vCPU-minutes."]}}